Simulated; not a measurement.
{"formula": "FeI2", "space_group": "C2/m", "property": "band gap", "method": {"name": "HSE06, without phonons or spin–orbit coupling, but for the values that name the coupling", "program": "dft", "known_error": "In our tests on 44 magnetic insulators of 3d metals, HSE06 missed the measured gap, mostly an edge of absorption, by 0.7 eV on average, and was usually too wide."}, "notes": ["Those differ slightly, which adds to the error of any difference between the runs, and can by itself fail a check.", "Whether the gap is direct is judged in the zone of the magnetic cell, which is twice as large as the crystal's primitive cell and folds its bands.", "Excitations within a partly filled d shell can absorb light far below this gap.", "That is with the moments along c, and is only an estimate, since a magnet's band edges may be other states in the two methods.", "The remaining notes are on the crystal's structure and ground state.", "r²SCAN+U+rVV10 can choose the wrong magnetic order, or give one to a crystal that really has none.", "With a U, an order of the d orbitals can distort a crystal far more than it really does."], "caution": "The crystal's structure or ground state is in some doubt; see the notes after the results.", "values": {"band_gap_eV": 2.93, "gap_type": "indirect", "least_direct_gap_eV": 3.12, "band_gap_with_spin_orbit_eV": 2.78, "sizes_of_the_largest_moments_within_atomic_spheres_μB": {"Fe": 3.64}}, "measured": ["Measured on FeI2 (P-3m1): ordered moment 3.7 μB (for Fe)."], "structure": {"cell": {"a": 6.956, "b": 4.119, "c": 6.773, "beta": 90.5}, "sites": [["Fe", "2a", 0, 0, 0], ["I", "4i", 0.3326, 0, 0.2397]], "relaxed_in": "r²SCAN+U+rVV10 (U = 2.5 eV on Fe)", "starting_structure": "a calculated one from the Materials Project"}, "ground_state": {"method": "r²SCAN+U+rVV10", "program": "dft", "energy_above_hull_meV_per_atom": 0, "band_gap_eV": 2.32, "band_gap_with_spin_orbit_eV": 2.18, "magnetic_order": "antiferromagnetic"}, "notes_on_the_results": {"notes": ["HSE06 was started in more than one way, since it can stay in whichever state of an open shell it begins with.", "The run that is given began from the ground state's own filling of the orbitals, with a U on the d or f orbitals in its semilocal first stage alone.", "It ends 5.7 meV per atom below the state that HSE06 reaches from r²SCAN+U+rVV10's moments alone, on the same structure.", "The gap with spin–orbit coupling is HSE06's, less the 0.15 eV that the coupling takes from the gap in r²SCAN+U+rVV10 on this structure.", "The remaining notes are on the crystal's structure and ground state.", "The crystal's relaxation began in space group P-3m1 with 3 atoms in the primitive cell, and didn't keep that symmetry.", "An estimate puts this formula's other structure higher. It rests on a stored DFT result in the DFT code's r²SCAN+U, shifted by a fit to the scale of the DFT code's r²SCAN+U+rVV10. Only the shift depends on a structure that a learned potential relaxed.", "In rougher runs, whose k-points may differ, another magnetic order has nearly the lowest one's energy, and a gap in r²SCAN+U+rVV10 that is about 0.4 eV narrower."]}, "run_times": {"this_property": ["HSE06 single point with band energies (6 atoms, 45 k-points, bands at 10 k-points, spin-polarised): 37 s on 16 vCPUs (AMD EPYC).", "PBEsol+U single point, 2 runs (6 atoms, 16 k-points, spin-polarised): 7 to 11 s each on 4 vCPUs (AMD EPYC).", "PBEsol+U search for the lowest filling of the orbitals (6 atoms, 16 k-points, spin-polarised, light settings): 14 s on 4 vCPUs (AMD EPYC).", "HSE06 single point with band energies, 2 runs (6 atoms, 45 k-points, bands at 10 k-points, spin-polarised): 4.4 to 8.2 min each on 16 vCPUs (Intel Xeon).", "Together these used 3.6 vCPU-hours."]}}